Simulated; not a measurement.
{"material": "amorphous Sc₀.₇Tm₀.₃O₀.₉₁N₀.₃₉ on GaN", "family": "amorphous insulators on GaN and silicon carbide", "design": {"channel": "GaN", "host": "Sc", "guest": "Tm", "share": 0.3, "nitrogen": 0.3}, "what": "one periodic stack of amorphous Sc₀.₇Tm₀.₃O₀.₉₁N₀.₃₉ and GaN(0001), with two interfaces", "formula": "Ga120Sc35Tm15H18N142O51", "method": "Quenched from the melt with the learned potential PET-MAD, and partly relaxed in r²SCAN (our DFT code) with the channel's inner planes held. The barriers use this stack's line-up, HSE06 edges for the channel, and dielectric-dependent PBE0 edges for the vibrating glass. The channel is two mirrored halves, whose backs are capped with hydrogen and face each other across a gap.", "check_against_measurements": {"summary": "Barriers for holes were compared with 18 photoemission values from three groups, mostly of simple oxides on GaN. A change of insulator within one group's values was 0.63 eV off, against 1.03 eV for predicting no change, but among the metal oxides alone it was hardly better than predicting no change. Barriers for electrons failed the same check (1.6 eV off, no better than no change), and oxynitrides, the interface's own dipole and the other properties are unchecked.", "properties": {"barrier for holes": {"bar": "missed, with an error in a change of 0.63 eV, where 0.5 was allowed and predicting no change gives 1.03", "least_change_taken_as_resolved": "0.65 eV"}}, "failed": {"barrier for electrons": "an error in a change of 1.63 eV, against a bar of 0.50 and 1.60 for predicting no change"}}, "known_limit": "Against 12 measured cases on GaN and SiC, ten of this method's conduction edges were within about 0.8 eV, as often high as low. MgO's was about 3 eV too low, and that of an oxide of Al and Ti 1.5 eV too high. So a change in the barrier for electrons between insulators was no better than predicting none. Where our DFT code holds a lanthanide's 4f shell in the core, it uses pslibrary's PAW files with an added f projector. That projector was set by agreement with VASP, so a repeat in VASP isn't wholly independent.", "caveats": ["The learned potential treated Tm as Lu. DFT has Tm with its 4f shell in the core, so the edges leave out any 4f levels.", "By our own rule, a cell is partly crystallised if its cations' strongest Bragg peak is over half a perfect crystal's. Glassy ones have 0.15 to 0.4 of it, and some lie between.", "The hybrid's gaps of these glasses can miss those of real films by about 2 eV either way. Silica's is 9.9 eV against a measured 8.9 (Afanas'ev and Stesmans, 2000), and MgO's barriers on GaN are 2.3 eV for holes and 0.1 for electrons, against a measured 1.2 and 2.8 (Supardan and colleagues, 2019)."], "quench_ps": 13.8, "partly_crystallised": false, "strongest_bragg_peak_of_the_cations": 0.337, "barriers_ev": {"electrons": 1.395, "holes": -0.714}, "r2scan_gap_at_one_k_point_ev": 1.134, "largest_force_left_ev_angstrom": 0.151, "structure_from_learned_potential": {"lattice_angstrom": [[9.567, 5.524, 0.0], [-9.567, 5.524, 0.0], [0.0, 0.0, 46.59]], "sites_fractional": [["Ga", 0.9973, 0.4992, 0.5941], ["Ga", 0.1651, 0.8319, 0.5994], ["Ga", 0.9981, 0.9995, 0.6009], ["Ga", 0.1664, 0.3362, 0.6093], ["Ga", 0.3333, 0.6643, 0.6006], ["Ga", 0.3305, 0.1659, 0.6036], ["Ga", 0.4985, 0.4949, 0.6018], ["Ga", 0.6656, 0.8321, 0.603], ["Ga", 0.4962, 0.9951, 0.601], ["Ga", 0.6596, 0.3241, 0.6015], ["Ga", 0.8311, 0.6684, 0.6018], ["Ga", 0.8366, 0.1674, 0.6031], ["N", 0.1657, 0.6644, 0.5871], ["N", 0.3323, 0.0002, 0.5876], ["N", 0.1641, 0.1707, 0.5899], ["N", 0.3295, 0.494, 0.5897], ["N", 0.499, 0.831, 0.5875], ["N", 0.497, 0.3297, 0.5878], ["N", 0.6633, 0.6639, 0.5881], ["N", 0.8322, 0.0001, 0.5884], ["N", 0.6679, 0.1623, 0.5887], ["N", 0.8285, 0.4974, 0.5888], ["N", 0.9975, 0.8322, 0.5877], ["N", 0.0025, 0.3338, 0.5897], ["Ga", 0.1686, 0.668, 0.5449], ["Ga", 0.3341, 0.0014, 0.5461], ["Ga", 0.1669, 0.1682, 0.5476], ["Ga", 0.3321, 0.4977, 0.5473], ["Ga", 0.5006, 0.8334, 0.5461], ["Ga", 0.4988, 0.3328, 0.5463], ["Ga", 0.6656, 0.6665, 0.5465], ["Ga", 0.8328, 0.9996, 0.5466], ["Ga", 0.667, 0.1657, 0.5465], ["Ga", 0.8306, 0.4997, 0.5456], ["Ga", 0.9993, 0.8334, 0.5459], ["Ga", 0.0012, 0.3307, 0.5464], ["N", 0.0, 0.5, 0.5327], ["N", 0.1667, 0.8333, 0.5327], ["N", 0.0, 0.0, 0.5327], ["N", 0.1667, 0.3333, 0.5327], ["N", 0.3333, 0.6667, 0.5327], ["N", 0.3333, 0.1667, 0.5327], ["N", 0.5, 0.5, 0.5327], ["N", 0.6667, 0.8333, 0.5327], ["N", 0.5, 0.0, 0.5327], ["N", 0.6667, 0.3333, 0.5327], ["N", 0.8333, 0.6667, 0.5327], ["N", 0.8333, 0.1667, 0.5327], ["Ga", 0.0, 0.5, 0.4907], ["Ga", 0.1667, 0.8333, 0.4907], ["Ga", 0.0, 0.0, 0.4907], ["Ga", 0.1667, 0.3333, 0.4907], ["Ga", 0.3333, 0.6667, 0.4907], ["Ga", 0.3333, 0.1667, 0.4907], ["Ga", 0.5, 0.5, 0.4907], ["Ga", 0.6667, 0.8333, 0.4907], ["Ga", 0.5, 0.0, 0.4907], ["Ga", 0.6667, 0.3333, 0.4907], ["Ga", 0.8333, 0.6667, 0.4907], ["Ga", 0.8333, 0.1667, 0.4907], ["N", 0.1667, 0.6667, 0.477], ["N", 0.3333, 1.0, 0.477], ["N", 0.1667, 0.1667, 0.477], ["N", 0.3333, 0.5, 0.477], ["N", 0.5, 0.8333, 0.477], ["N", 0.5, 0.3333, 0.477], ["N", 0.6667, 0.6667, 0.477], ["N", 0.8333, 1.0, 0.477], ["N", 0.6667, 0.1667, 0.477], ["N", 0.8333, 0.5, 0.477], ["N", 0.0, 0.8333, 0.477], ["N", 1.0, 0.3333, 0.477], ["Ga", 0.1667, 0.6667, 0.435], ["Ga", 0.3333, 1.0, 0.435], ["Ga", 0.1667, 0.1667, 0.435], ["Ga", 0.3333, 0.5, 0.435], ["Ga", 0.5, 0.8333, 0.435], ["Ga", 0.5, 0.3333, 0.435], ["Ga", 0.6667, 0.6667, 0.435], ["Ga", 0.8333, 1.0, 0.435], ["Ga", 0.6667, 0.1667, 0.435], ["Ga", 0.8333, 0.5, 0.435], ["Ga", 0.0, 0.8333, 0.435], ["Ga", 1.0, 0.3333, 0.435], ["N", 0.0, 0.5, 0.4212], ["N", 0.1667, 0.8333, 0.4212], ["N", 0.0, 0.0, 0.4212], ["N", 0.1667, 0.3333, 0.4212], ["N", 0.3333, 0.6667, 0.4212], ["N", 0.3333, 0.1667, 0.4212], ["N", 0.5, 0.5, 0.4212], ["N", 0.6667, 0.8333, 0.4212], ["N", 0.5, 0.0, 0.4212], ["N", 0.6667, 0.3333, 0.4212], ["N", 0.8333, 0.6667, 0.4212], ["N", 0.8333, 0.1667, 0.4212], ["Ga", 0.0, 0.5, 0.3792], ["Ga", 0.1667, 0.8333, 0.3792], ["Ga", 0.0, 0.0, 0.3792], ["Ga", 0.1667, 0.3333, 0.3792], ["Ga", 0.3333, 0.6667, 0.3792], ["Ga", 0.3333, 0.1667, 0.3792], ["Ga", 0.5, 0.5, 0.3792], ["Ga", 0.6667, 0.8333, 0.3792], ["Ga", 0.5, 0.0, 0.3792], ["Ga", 0.6667, 0.3333, 0.3792], ["Ga", 0.8333, 0.6667, 0.3792], ["Ga", 0.8333, 0.1667, 0.3792], ["N", 0.1667, 0.6667, 0.3655], ["N", 0.3333, 1.0, 0.3655], ["N", 0.1667, 0.1667, 0.3655], ["N", 0.3333, 0.5, 0.3655], ["N", 0.5, 0.8333, 0.3655], ["N", 0.5, 0.3333, 0.3655], ["N", 0.6667, 0.6667, 0.3655], ["N", 0.8333, 1.0, 0.3655], ["N", 0.6667, 0.1667, 0.3655], ["N", 0.8333, 0.5, 0.3655], ["N", 0.0, 0.8333, 0.3655], ["N", 1.0, 0.3333, 0.3655], ["H", 0.3333, 1.0, 0.3436], ["H", 0.1667, 0.1667, 0.3436], ["H", 0.3333, 0.5, 0.3436], ["H", 0.5, 0.8333, 0.3436], ["H", 0.6667, 0.6667, 0.3436], ["H", 0.6667, 0.1667, 0.3436], ["H", 0.8333, 0.5, 0.3436], ["H", 0.0, 0.8333, 0.3436], ["H", 1.0, 0.3333, 0.3436], ["Ga", 0.0015, 0.5022, 0.9997], ["Ga", 0.1619, 0.8338, 0.9983], ["Ga", 0.0028, 0.0055, 0.9986], ["Ga", 0.1677, 0.3376, 0.9996], ["Ga", 0.3296, 0.6679, 0.0002], ["Ga", 0.3409, 0.1704, 0.9958], ["Ga", 0.4993, 0.5012, 0.9999], ["Ga", 0.6718, 0.8404, 0.0005], ["Ga", 0.4997, 0.0035, 0.0079], ["Ga", 0.6697, 0.3385, 0.9999], ["Ga", 0.8349, 0.6679, 0.0082], ["Ga", 0.8373, 0.1701, 0.9993], ["N", 0.1658, 0.6712, 0.0139], ["N", 0.3297, 0.9998, 0.0131], ["N", 0.1718, 0.17, 0.0121], ["N", 0.3347, 0.5043, 0.0136], ["N", 0.5009, 0.8351, 0.0137], ["N", 0.5012, 0.3358, 0.0137], ["N", 0.6672, 0.6701, 0.0137], ["N", 0.8373, 0.0042, 0.0139], ["N", 0.6694, 0.1699, 0.0137], ["N", 0.8371, 0.5026, 0.015], ["N", 0.0002, 0.8386, 0.0139], ["N", 0.0009, 0.3361, 0.014], ["Ga", 0.1662, 0.6672, 0.0556], ["Ga", 0.3307, 0.0004, 0.0561], ["Ga", 0.168, 0.1676, 0.0546], ["Ga", 0.333, 0.5, 0.0557], ["Ga", 0.4998, 0.8317, 0.0566], ["Ga", 0.4992, 0.3328, 0.0553], ["Ga", 0.6647, 0.6664, 0.0567], ["Ga", 0.835, 0.0014, 0.0557], ["Ga", 0.6694, 0.169, 0.0565], ["Ga", 0.8343, 0.4986, 0.057], ["Ga", 0.002, 0.8363, 0.0565], ["Ga", 0.0009, 0.3338, 0.0556], ["N", 0.0, 0.5, 0.0695], ["N", 0.1667, 0.8333, 0.0695], ["N", 0.0, 0.0, 0.0695], ["N", 0.1667, 0.3333, 0.0695], ["N", 0.3333, 0.6667, 0.0695], ["N", 0.3333, 0.1667, 0.0695], ["N", 0.5, 0.5, 0.0695], ["N", 0.6667, 0.8333, 0.0695], ["N", 0.5, 0.0, 0.0695], ["N", 0.6667, 0.3333, 0.0695], ["N", 0.8333, 0.6667, 0.0695], ["N", 0.8333, 0.1667, 0.0695], ["Ga", 0.0, 0.5, 0.1115], ["Ga", 0.1667, 0.8333, 0.1115], ["Ga", 0.0, 0.0, 0.1115], ["Ga", 0.1667, 0.3333, 0.1115], ["Ga", 0.3333, 0.6667, 0.1115], ["Ga", 0.3333, 0.1667, 0.1115], ["Ga", 0.5, 0.5, 0.1115], ["Ga", 0.6667, 0.8333, 0.1115], ["Ga", 0.5, 0.0, 0.1115], ["Ga", 0.6667, 0.3333, 0.1115], ["Ga", 0.8333, 0.6667, 0.1115], ["Ga", 0.8333, 0.1667, 0.1115], ["N", 0.1667, 0.6667, 0.1252], ["N", 0.3333, 1.0, 0.1252], ["N", 0.1667, 0.1667, 0.1252], ["N", 0.3333, 0.5, 0.1252], ["N", 0.5, 0.8333, 0.1252], ["N", 0.5, 0.3333, 0.1252], ["N", 0.6667, 0.6667, 0.1252], ["N", 0.8333, 1.0, 0.1252], ["N", 0.6667, 0.1667, 0.1252], ["N", 0.8333, 0.5, 0.1252], ["N", 0.0, 0.8333, 0.1252], ["N", 1.0, 0.3333, 0.1252], ["Ga", 0.1667, 0.6667, 0.1672], ["Ga", 0.3333, 1.0, 0.1672], ["Ga", 0.1667, 0.1667, 0.1672], ["Ga", 0.3333, 0.5, 0.1672], ["Ga", 0.5, 0.8333, 0.1672], ["Ga", 0.5, 0.3333, 0.1672], ["Ga", 0.6667, 0.6667, 0.1672], ["Ga", 0.8333, 1.0, 0.1672], ["Ga", 0.6667, 0.1667, 0.1672], ["Ga", 0.8333, 0.5, 0.1672], ["Ga", 0.0, 0.8333, 0.1672], ["Ga", 1.0, 0.3333, 0.1672], ["N", 0.0, 0.5, 0.181], ["N", 0.1667, 0.8333, 0.181], ["N", 0.0, 0.0, 0.181], ["N", 0.1667, 0.3333, 0.181], ["N", 0.3333, 0.6667, 0.181], ["N", 0.3333, 0.1667, 0.181], ["N", 0.5, 0.5, 0.181], ["N", 0.6667, 0.8333, 0.181], ["N", 0.5, 0.0, 0.181], ["N", 0.6667, 0.3333, 0.181], ["N", 0.8333, 0.6667, 0.181], ["N", 0.8333, 0.1667, 0.181], ["Ga", 0.0, 0.5, 0.223], ["Ga", 0.1667, 0.8333, 0.223], ["Ga", 0.0, 0.0, 0.223], ["Ga", 0.1667, 0.3333, 0.223], ["Ga", 0.3333, 0.6667, 0.223], ["Ga", 0.3333, 0.1667, 0.223], ["Ga", 0.5, 0.5, 0.223], ["Ga", 0.6667, 0.8333, 0.223], ["Ga", 0.5, 0.0, 0.223], ["Ga", 0.6667, 0.3333, 0.223], ["Ga", 0.8333, 0.6667, 0.223], ["Ga", 0.8333, 0.1667, 0.223], ["N", 0.1667, 0.6667, 0.2367], ["N", 0.3333, 1.0, 0.2367], ["N", 0.1667, 0.1667, 0.2367], ["N", 0.3333, 0.5, 0.2367], ["N", 0.5, 0.8333, 0.2367], ["N", 0.5, 0.3333, 0.2367], ["N", 0.6667, 0.6667, 0.2367], ["N", 0.8333, 1.0, 0.2367], ["N", 0.6667, 0.1667, 0.2367], ["N", 0.8333, 0.5, 0.2367], ["N", 0.0, 0.8333, 0.2367], ["N", 1.0, 0.3333, 0.2367], ["H", 0.3333, 1.0, 0.2586], ["H", 0.1667, 0.1667, 0.2586], ["H", 0.3333, 0.5, 0.2586], ["H", 0.5, 0.8333, 0.2586], ["H", 0.6667, 0.6667, 0.2586], ["H", 0.6667, 0.1667, 0.2586], ["H", 0.8333, 0.5, 0.2586], ["H", 0.0, 0.8333, 0.2586], ["H", 1.0, 0.3333, 0.2586], ["Sc", 0.5492, 0.3661, 0.9392], ["Sc", 0.2283, 0.8411, 0.7794], ["O", 0.8777, 0.8116, 0.8051], ["O", 0.159, 0.142, 0.6924], ["O", 0.6714, 0.8515, 0.9612], ["N", 0.0074, 0.6473, 0.7818], ["N", 0.0342, 0.699, 0.8991], ["N", 0.3661, 0.3061, 0.8453], ["Tm", 0.3624, 0.0638, 0.9161], ["N", 0.3376, 0.9949, 0.7502], ["Sc", 0.028, 0.8707, 0.9243], ["Sc", 0.019, 0.5027, 0.8789], ["N", 0.6972, 0.0401, 0.8552], ["O", 0.0133, 0.5043, 0.9607], ["O", 0.1625, 0.6467, 0.6895], ["O", 0.6791, 0.2591, 0.7571], ["O", 0.1329, 0.653, 0.846], ["O", 0.51, 0.5159, 0.9603], ["O", 0.8247, 0.6673, 0.6412], ["Sc", 0.8053, 0.9646, 0.83], ["O", 0.8252, 0.9883, 0.6916], ["Sc", 0.4775, 0.7505, 0.7781], ["O", 0.0148, 0.187, 0.9138], ["O", 0.4137, 0.7686, 0.8603], ["O", 0.6607, 0.6693, 0.6929], ["O", 0.808, 0.5498, 0.7403], ["Sc", 0.7001, 0.3153, 0.7137], ["O", 0.8509, 0.1716, 0.9602], ["O", 0.3778, 0.9989, 0.8616], ["Sc", 0.4556, 0.9685, 0.7196], ["Sc", 0.9848, 0.3368, 0.9356], ["O", 0.7151, 0.7447, 0.7548], ["O", 0.1645, 0.8182, 0.6385], ["N", 0.3133, 0.9697, 0.6888], ["O", 0.588, 0.9326, 0.7495], ["O", 0.1242, 0.8192, 0.9596], ["Sc", 0.16, 0.9688, 0.6611], ["N", 0.8325, 0.8359, 0.9114], ["Tm", 0.3319, 0.3124, 0.6701], ["Sc", 0.4992, 0.3777, 0.8805], ["N", 0.339, 0.341, 0.9083], ["O", 0.4538, 0.6157, 0.739], ["O", 0.335, 0.6682, 0.64], ["O", 0.3287, 0.6835, 0.9608], ["Sc", 0.9759, 0.6426, 0.7065], ["N", 0.5338, 0.3513, 0.7007], ["N", 0.3219, 0.1549, 0.6437], ["Sc", 0.2506, 0.8081, 0.8761], ["N", 0.2751, 0.1839, 0.7912], ["O", 0.8697, 0.3342, 0.899], ["N", 0.1544, 0.3404, 0.6519], ["Sc", 0.6158, 0.8398, 0.8807], ["N", 0.3622, 0.1733, 0.9558], ["Tm", 0.6875, 0.4817, 0.664], ["Tm", 0.5033, 0.6662, 0.6614], ["O", 0.3477, 0.7843, 0.8051], ["Tm", 0.0787, 0.4944, 0.7685], ["Sc", 0.0695, 0.0326, 0.7971], ["Sc", 0.8352, 0.817, 0.6678], ["O", 0.0071, 0.0077, 0.9586], ["O", 0.9932, 0.9842, 0.6419], ["Sc", 0.0147, 0.2826, 0.8193], ["O", 0.6583, 0.0023, 0.9138], ["O", 0.3344, 0.8554, 0.9171], ["O", 0.498, 0.4857, 0.6428], ["Sc", 0.3654, 0.3842, 0.8047], ["Tm", 0.6754, 0.6347, 0.8175], ["N", 0.5818, 0.4418, 0.7834], ["Sc", 0.6593, 0.6829, 0.9331], ["Tm", 0.5936, 0.5289, 0.7358], ["N", 0.5072, 0.7051, 0.9138], ["O", 0.5495, 0.2329, 0.8997], ["Tm", 0.7227, 0.1044, 0.7788], ["O", 0.2678, 0.6957, 0.7548], ["N", 0.6554, 0.5297, 0.9065], ["Sc", 0.8167, 0.6647, 0.8819], ["Sc", 0.8948, 0.7528, 0.763], ["O", 0.1851, 0.4347, 0.7988], ["Sc", 0.6941, 0.1659, 0.8887], ["Sc", 0.5037, 0.9498, 0.8328], ["Sc", 0.7752, 0.4428, 0.7812], ["O", 0.4905, 0.9852, 0.6413], ["O", 0.1028, 0.4391, 0.7241], ["Sc", 0.3063, 0.8076, 0.6632], ["O", 0.7141, 0.7769, 0.8531], ["N", 0.672, 0.8347, 0.6431], ["Sc", 0.2861, 0.6077, 0.8325], ["O", 0.8613, 0.1773, 0.6435], ["O", 0.8926, 0.3397, 0.7935], ["Tm", 0.1773, 0.0022, 0.7221], ["N", 0.1694, 0.0433, 0.9032], ["O", 0.1717, 0.3487, 0.9597], ["N", 0.998, 0.829, 0.6966], ["N", 0.8594, 0.4591, 0.686], ["Sc", 0.1883, 0.1859, 0.9384], ["O", 0.464, 0.7938, 0.6948], ["O", 0.6291, 0.9098, 0.8039], ["Sc", 0.4973, 0.8419, 0.9383], ["Sc", 0.8476, 0.0131, 0.9336], ["Tm", 0.4592, 0.1959, 0.7705], ["Sc", 0.3349, 0.1097, 0.8308], ["Sc", 0.0049, 0.1363, 0.6669], ["O", 0.6915, 0.3661, 0.9622], ["Sc", 0.2946, 0.6217, 0.7198], ["O", 0.0535, 0.938, 0.7595], ["O", 0.5001, 0.106, 0.8076], ["Tm", 0.1595, 0.2236, 0.876], ["Tm", 0.6657, 0.8372, 0.7209], ["Tm", 0.3313, 0.5107, 0.9301], ["Tm", 0.0388, 0.4327, 0.6787], ["Sc", 0.1457, 0.6754, 0.9367], ["O", 0.9058, 0.0987, 0.7921], ["O", 0.0232, 0.109, 0.8385], ["N", 0.6191, 0.1216, 0.697], ["O", 0.1114, 0.3995, 0.8547], ["Sc", 0.996, 0.7066, 0.8237], ["O", 0.1515, 0.5179, 0.9112], ["O", 0.4585, 0.6084, 0.8104], ["N", 0.8049, 0.5685, 0.8411], ["Sc", 0.4837, 0.1414, 0.666], ["O", 0.6382, 0.3029, 0.6404], ["O", 0.1627, 0.9184, 0.8164], ["Tm", 0.6823, 0.0225, 0.6636]]}, "structure_after_r2scan": {"lattice_angstrom": [[9.567, 5.524, 0.0], [-9.567, 5.524, 0.0], [0.0, 0.0, 46.59]], "sites_fractional": [["Ga", 0.9988, 0.4995, 0.5946], ["Ga", 0.1671, 0.8326, 0.5998], ["Ga", 0.9995, 0.999, 0.6014], ["Ga", 0.1676, 0.3357, 0.6093], ["Ga", 0.3349, 0.6643, 0.6013], ["Ga", 0.332, 0.1656, 0.6041], ["Ga", 0.5001, 0.4951, 0.6022], ["Ga", 0.6671, 0.8319, 0.6034], ["Ga", 0.4974, 0.9956, 0.6016], ["Ga", 0.6604, 0.3241, 0.602], ["Ga", 0.8325, 0.6689, 0.602], ["Ga", 0.8369, 0.1667, 0.6033], ["N", 0.1674, 0.6648, 0.5873], ["N", 0.3341, 0.0003, 0.5877], ["N", 0.165, 0.1697, 0.5899], ["N", 0.3313, 0.4946, 0.5896], ["N", 0.5, 0.8314, 0.5878], ["N", 0.4984, 0.33, 0.5879], ["N", 0.6647, 0.6638, 0.5881], ["N", 0.8339, 0.0001, 0.5884], ["N", 0.6686, 0.1623, 0.5887], ["N", 0.8297, 0.4975, 0.5888], ["N", 0.9994, 0.8325, 0.5877], ["N", 0.0028, 0.3335, 0.5895], ["Ga", 0.1688, 0.6681, 0.5453], ["Ga", 0.3344, 0.0016, 0.5464], ["Ga", 0.1671, 0.1681, 0.5479], ["Ga", 0.3324, 0.4978, 0.5476], ["Ga", 0.5008, 0.8336, 0.5466], ["Ga", 0.4989, 0.3327, 0.5467], ["Ga", 0.6656, 0.6664, 0.5468], ["Ga", 0.833, 0.9995, 0.5469], ["Ga", 0.667, 0.1656, 0.5469], ["Ga", 0.8306, 0.4998, 0.546], ["Ga", 0.9996, 0.8338, 0.5462], ["Ga", 0.0013, 0.3307, 0.5466], ["N", 0.0, 0.5, 0.5327], ["N", 0.1667, 0.8333, 0.5327], ["N", 0.0, 0.0, 0.5327], ["N", 0.1667, 0.3333, 0.5327], ["N", 0.3333, 0.6667, 0.5327], ["N", 0.3333, 0.1667, 0.5327], ["N", 0.5, 0.5, 0.5327], ["N", 0.6667, 0.8333, 0.5327], ["N", 0.5, 0.0, 0.5327], ["N", 0.6667, 0.3333, 0.5327], ["N", 0.8333, 0.6667, 0.5327], ["N", 0.8333, 0.1667, 0.5327], ["Ga", 0.0, 0.5, 0.4907], ["Ga", 0.1667, 0.8333, 0.4907], ["Ga", 0.0, 0.0, 0.4907], ["Ga", 0.1667, 0.3333, 0.4907], ["Ga", 0.3333, 0.6667, 0.4907], ["Ga", 0.3333, 0.1667, 0.4907], ["Ga", 0.5, 0.5, 0.4907], ["Ga", 0.6667, 0.8333, 0.4907], ["Ga", 0.5, 0.0, 0.4907], ["Ga", 0.6667, 0.3333, 0.4907], ["Ga", 0.8333, 0.6667, 0.4907], ["Ga", 0.8333, 0.1667, 0.4907], ["N", 0.1667, 0.6667, 0.477], ["N", 0.3333, 1.0, 0.477], ["N", 0.1667, 0.1667, 0.477], ["N", 0.3333, 0.5, 0.477], ["N", 0.5, 0.8333, 0.477], ["N", 0.5, 0.3333, 0.477], ["N", 0.6667, 0.6667, 0.477], ["N", 0.8333, 1.0, 0.477], ["N", 0.6667, 0.1667, 0.477], ["N", 0.8333, 0.5, 0.477], ["N", 0.0, 0.8333, 0.477], ["N", 1.0, 0.3333, 0.477], ["Ga", 0.1667, 0.6667, 0.435], ["Ga", 0.3333, 1.0, 0.435], ["Ga", 0.1667, 0.1667, 0.435], ["Ga", 0.3333, 0.5, 0.435], ["Ga", 0.5, 0.8333, 0.435], ["Ga", 0.5, 0.3333, 0.435], ["Ga", 0.6667, 0.6667, 0.435], ["Ga", 0.8333, 1.0, 0.435], ["Ga", 0.6667, 0.1667, 0.435], ["Ga", 0.8333, 0.5, 0.435], ["Ga", 0.0, 0.8333, 0.435], ["Ga", 1.0, 0.3333, 0.435], ["N", 0.0, 0.5, 0.4212], ["N", 0.1667, 0.8333, 0.4212], ["N", 0.0, 0.0, 0.4212], ["N", 0.1667, 0.3333, 0.4212], ["N", 0.3333, 0.6667, 0.4212], ["N", 0.3333, 0.1667, 0.4212], ["N", 0.5, 0.5, 0.4212], ["N", 0.6667, 0.8333, 0.4212], ["N", 0.5, 0.0, 0.4212], ["N", 0.6667, 0.3333, 0.4212], ["N", 0.8333, 0.6667, 0.4212], ["N", 0.8333, 0.1667, 0.4212], ["Ga", 0.0, 0.5, 0.3792], ["Ga", 0.1667, 0.8333, 0.3792], ["Ga", 0.0, 0.0, 0.3792], ["Ga", 0.1667, 0.3333, 0.3792], ["Ga", 0.3333, 0.6667, 0.3792], ["Ga", 0.3333, 0.1667, 0.3792], ["Ga", 0.5, 0.5, 0.3792], ["Ga", 0.6667, 0.8333, 0.3792], ["Ga", 0.5, 0.0, 0.3792], ["Ga", 0.6667, 0.3333, 0.3792], ["Ga", 0.8333, 0.6667, 0.3792], ["Ga", 0.8333, 0.1667, 0.3792], ["N", 0.1667, 0.6667, 0.3655], ["N", 0.3333, 1.0, 0.3655], ["N", 0.1667, 0.1667, 0.3655], ["N", 0.3333, 0.5, 0.3655], ["N", 0.5, 0.8333, 0.3655], ["N", 0.5, 0.3333, 0.3655], ["N", 0.6667, 0.6667, 0.3655], ["N", 0.8333, 1.0, 0.3655], ["N", 0.6667, 0.1667, 0.3655], ["N", 0.8333, 0.5, 0.3655], ["N", 0.0, 0.8333, 0.3655], ["N", 1.0, 0.3333, 0.3655], ["H", 0.3333, 1.0, 0.3436], ["H", 0.1667, 0.1667, 0.3436], ["H", 0.3333, 0.5, 0.3436], ["H", 0.5, 0.8333, 0.3436], ["H", 0.6667, 0.6667, 0.3436], ["H", 0.6667, 0.1667, 0.3436], ["H", 0.8333, 0.5, 0.3436], ["H", 0.0, 0.8333, 0.3436], ["H", 1.0, 0.3333, 0.3436], ["Ga", 0.0012, 0.5004, 0.9995], ["Ga", 0.1607, 0.8316, 0.998], ["Ga", 0.002, 0.0035, 0.9984], ["Ga", 0.1667, 0.3357, 0.9994], ["Ga", 0.3291, 0.6664, 0.0001], ["Ga", 0.3403, 0.1686, 0.9955], ["Ga", 0.4986, 0.4989, 0.9996], ["Ga", 0.6714, 0.8391, 0.0004], ["Ga", 0.4992, 0.0026, 0.0072], ["Ga", 0.6687, 0.3374, 0.9996], ["Ga", 0.8352, 0.6669, 0.0074], ["Ga", 0.8366, 0.1689, 0.9991], ["N", 0.1654, 0.6696, 0.014], ["N", 0.329, 0.9976, 0.0131], ["N", 0.171, 0.1685, 0.0123], ["N", 0.3345, 0.5028, 0.0137], ["N", 0.5007, 0.8342, 0.0139], ["N", 0.5006, 0.3344, 0.0139], ["N", 0.667, 0.6685, 0.0136], ["N", 0.8368, 0.0032, 0.014], ["N", 0.6688, 0.169, 0.0137], ["N", 0.8369, 0.5016, 0.0149], ["N", 0.9998, 0.8373, 0.0142], ["N", 0.0006, 0.3347, 0.0142], ["Ga", 0.1662, 0.6671, 0.0553], ["Ga", 0.3304, 0.0002, 0.0557], ["Ga", 0.168, 0.1675, 0.0543], ["Ga", 0.3328, 0.4996, 0.0553], ["Ga", 0.4996, 0.8318, 0.0563], ["Ga", 0.4991, 0.3328, 0.055], ["Ga", 0.6649, 0.6663, 0.0562], ["Ga", 0.835, 0.0012, 0.0554], ["Ga", 0.6692, 0.1688, 0.0561], ["Ga", 0.8343, 0.4986, 0.0566], ["Ga", 0.0019, 0.8361, 0.0562], ["Ga", 0.0008, 0.3336, 0.0554], ["N", 0.0, 0.5, 0.0695], ["N", 0.1667, 0.8333, 0.0695], ["N", 0.0, 0.0, 0.0695], ["N", 0.1667, 0.3333, 0.0695], ["N", 0.3333, 0.6667, 0.0695], ["N", 0.3333, 0.1667, 0.0695], ["N", 0.5, 0.5, 0.0695], ["N", 0.6667, 0.8333, 0.0695], ["N", 0.5, 0.0, 0.0695], ["N", 0.6667, 0.3333, 0.0695], ["N", 0.8333, 0.6667, 0.0695], ["N", 0.8333, 0.1667, 0.0695], ["Ga", 0.0, 0.5, 0.1115], ["Ga", 0.1667, 0.8333, 0.1115], ["Ga", 0.0, 0.0, 0.1115], ["Ga", 0.1667, 0.3333, 0.1115], ["Ga", 0.3333, 0.6667, 0.1115], ["Ga", 0.3333, 0.1667, 0.1115], ["Ga", 0.5, 0.5, 0.1115], ["Ga", 0.6667, 0.8333, 0.1115], ["Ga", 0.5, 0.0, 0.1115], ["Ga", 0.6667, 0.3333, 0.1115], ["Ga", 0.8333, 0.6667, 0.1115], ["Ga", 0.8333, 0.1667, 0.1115], ["N", 0.1667, 0.6667, 0.1252], ["N", 0.3333, 1.0, 0.1252], ["N", 0.1667, 0.1667, 0.1252], ["N", 0.3333, 0.5, 0.1252], ["N", 0.5, 0.8333, 0.1252], ["N", 0.5, 0.3333, 0.1252], ["N", 0.6667, 0.6667, 0.1252], ["N", 0.8333, 1.0, 0.1252], ["N", 0.6667, 0.1667, 0.1252], ["N", 0.8333, 0.5, 0.1252], ["N", 0.0, 0.8333, 0.1252], ["N", 1.0, 0.3333, 0.1252], ["Ga", 0.1667, 0.6667, 0.1672], ["Ga", 0.3333, 1.0, 0.1672], ["Ga", 0.1667, 0.1667, 0.1672], ["Ga", 0.3333, 0.5, 0.1672], ["Ga", 0.5, 0.8333, 0.1672], ["Ga", 0.5, 0.3333, 0.1672], ["Ga", 0.6667, 0.6667, 0.1672], ["Ga", 0.8333, 1.0, 0.1672], ["Ga", 0.6667, 0.1667, 0.1672], ["Ga", 0.8333, 0.5, 0.1672], ["Ga", 0.0, 0.8333, 0.1672], ["Ga", 1.0, 0.3333, 0.1672], ["N", 0.0, 0.5, 0.181], ["N", 0.1667, 0.8333, 0.181], ["N", 0.0, 0.0, 0.181], ["N", 0.1667, 0.3333, 0.181], ["N", 0.3333, 0.6667, 0.181], ["N", 0.3333, 0.1667, 0.181], ["N", 0.5, 0.5, 0.181], ["N", 0.6667, 0.8333, 0.181], ["N", 0.5, 0.0, 0.181], ["N", 0.6667, 0.3333, 0.181], ["N", 0.8333, 0.6667, 0.181], ["N", 0.8333, 0.1667, 0.181], ["Ga", 0.0, 0.5, 0.223], ["Ga", 0.1667, 0.8333, 0.223], ["Ga", 0.0, 0.0, 0.223], ["Ga", 0.1667, 0.3333, 0.223], ["Ga", 0.3333, 0.6667, 0.223], ["Ga", 0.3333, 0.1667, 0.223], ["Ga", 0.5, 0.5, 0.223], ["Ga", 0.6667, 0.8333, 0.223], ["Ga", 0.5, 0.0, 0.223], ["Ga", 0.6667, 0.3333, 0.223], ["Ga", 0.8333, 0.6667, 0.223], ["Ga", 0.8333, 0.1667, 0.223], ["N", 0.1667, 0.6667, 0.2367], ["N", 0.3333, 1.0, 0.2367], ["N", 0.1667, 0.1667, 0.2367], ["N", 0.3333, 0.5, 0.2367], ["N", 0.5, 0.8333, 0.2367], ["N", 0.5, 0.3333, 0.2367], ["N", 0.6667, 0.6667, 0.2367], ["N", 0.8333, 1.0, 0.2367], ["N", 0.6667, 0.1667, 0.2367], ["N", 0.8333, 0.5, 0.2367], ["N", 0.0, 0.8333, 0.2367], ["N", 1.0, 0.3333, 0.2367], ["H", 0.3333, 1.0, 0.2586], ["H", 0.1667, 0.1667, 0.2586], ["H", 0.3333, 0.5, 0.2586], ["H", 0.5, 0.8333, 0.2586], ["H", 0.6667, 0.6667, 0.2586], ["H", 0.6667, 0.1667, 0.2586], ["H", 0.8333, 0.5, 0.2586], ["H", 0.0, 0.8333, 0.2586], ["H", 1.0, 0.3333, 0.2586], ["Sc", 0.5472, 0.3606, 0.9385], ["Sc", 0.2354, 0.8336, 0.7806], ["O", 0.8852, 0.8129, 0.8057], ["O", 0.1583, 0.1411, 0.692], ["O", 0.6707, 0.8479, 0.9614], ["N", 0.0133, 0.6509, 0.7811], ["N", 0.033, 0.6945, 0.899], ["N", 0.3619, 0.2917, 0.8458], ["Tm", 0.3586, 0.0571, 0.9149], ["N", 0.3322, 0.9861, 0.7507], ["Sc", 0.0214, 0.864, 0.924], ["Sc", 0.016, 0.4981, 0.8789], ["N", 0.699, 0.0348, 0.8558], ["O", 0.0124, 0.4997, 0.9609], ["O", 0.1663, 0.6496, 0.6902], ["O", 0.6841, 0.2593, 0.7578], ["O", 0.134, 0.6483, 0.8461], ["O", 0.5083, 0.5105, 0.9603], ["O", 0.8282, 0.6682, 0.6411], ["Sc", 0.8085, 0.9613, 0.8306], ["O", 0.8271, 0.9859, 0.6918], ["Sc", 0.4801, 0.7429, 0.7787], ["O", 0.0129, 0.1829, 0.9143], ["O", 0.4145, 0.76, 0.8611], ["O", 0.666, 0.669, 0.6934], ["O", 0.8073, 0.551, 0.741], ["Sc", 0.7038, 0.3158, 0.7149], ["O", 0.8491, 0.1691, 0.9605], ["O", 0.3779, 0.9906, 0.8623], ["Sc", 0.4566, 0.9654, 0.7205], ["Sc", 0.9817, 0.3325, 0.9353], ["O", 0.7055, 0.7353, 0.7586], ["O", 0.1685, 0.82, 0.6386], ["N", 0.3164, 0.9705, 0.689], ["O", 0.5872, 0.9291, 0.7506], ["O", 0.116, 0.8118, 0.9599], ["Sc", 0.1632, 0.9689, 0.662], ["N", 0.8258, 0.8338, 0.9107], ["Tm", 0.3334, 0.3136, 0.6707], ["Sc", 0.4962, 0.3734, 0.8805], ["N", 0.3378, 0.3357, 0.9086], ["O", 0.4571, 0.614, 0.7377], ["O", 0.3352, 0.6665, 0.6404], ["O", 0.3271, 0.6806, 0.9611], ["Sc", 0.9809, 0.6432, 0.7091], ["N", 0.5354, 0.3478, 0.7008], ["N", 0.324, 0.1557, 0.6439], ["Sc", 0.2545, 0.798, 0.8765], ["N", 0.2783, 0.1792, 0.7911], ["O", 0.8672, 0.3278, 0.899], ["N", 0.1548, 0.338, 0.6509], ["Sc", 0.6236, 0.8363, 0.882], ["N", 0.3606, 0.1666, 0.9559], ["Tm", 0.6917, 0.4845, 0.665], ["Tm", 0.5054, 0.665, 0.6625], ["O", 0.3504, 0.7749, 0.8062], ["Tm", 0.0802, 0.4895, 0.7689], ["Sc", 0.0721, 0.0319, 0.7976], ["Sc", 0.84, 0.8163, 0.6689], ["O", 0.0033, 0.002, 0.9589], ["O", 0.9949, 0.9836, 0.642], ["Sc", 0.0129, 0.2792, 0.8196], ["O", 0.6562, 0.9992, 0.9145], ["O", 0.3314, 0.8491, 0.9177], ["O", 0.5001, 0.4855, 0.6427], ["Sc", 0.3675, 0.3765, 0.8057], ["Tm", 0.6778, 0.6375, 0.8162], ["N", 0.5814, 0.4351, 0.7837], ["Sc", 0.6583, 0.6776, 0.9333], ["Tm", 0.5917, 0.5218, 0.7371], ["N", 0.5063, 0.7015, 0.9143], ["O", 0.5477, 0.2311, 0.8997], ["Tm", 0.7141, 0.1, 0.7813], ["O", 0.2723, 0.6899, 0.7557], ["N", 0.6551, 0.5267, 0.9062], ["Sc", 0.8139, 0.6607, 0.8809], ["Sc", 0.8963, 0.7559, 0.764], ["O", 0.1856, 0.4286, 0.7992], ["Sc", 0.6899, 0.1599, 0.889], ["Sc", 0.5042, 0.938, 0.8338], ["Sc", 0.7771, 0.4428, 0.7821], ["O", 0.4929, 0.9874, 0.6416], ["O", 0.1066, 0.4383, 0.7239], ["Sc", 0.3107, 0.8099, 0.6638], ["O", 0.7163, 0.7719, 0.8533], ["N", 0.6724, 0.832, 0.6433], ["Sc", 0.2852, 0.598, 0.8332], ["O", 0.8594, 0.1731, 0.6433], ["O", 0.8949, 0.3411, 0.7949], ["Tm", 0.1739, 0.0043, 0.7233], ["N", 0.1628, 0.0378, 0.904], ["O", 0.17, 0.3438, 0.96], ["N", 0.9995, 0.826, 0.6971], ["N", 0.8646, 0.4617, 0.6872], ["Sc", 0.1863, 0.1796, 0.9384], ["O", 0.4685, 0.7985, 0.695], ["O", 0.6296, 0.8992, 0.8049], ["Sc", 0.4961, 0.839, 0.9385], ["Sc", 0.8446, 0.0095, 0.9338], ["Tm", 0.4625, 0.1899, 0.771], ["Sc", 0.337, 0.1014, 0.831], ["Sc", 0.0052, 0.1355, 0.6669], ["O", 0.691, 0.3663, 0.9622], ["Sc", 0.2973, 0.6211, 0.72], ["O", 0.0351, 0.9481, 0.7581], ["O", 0.5048, 0.0946, 0.8073], ["Tm", 0.1542, 0.2158, 0.8762], ["Tm", 0.6703, 0.8344, 0.7229], ["Tm", 0.3286, 0.5063, 0.9303], ["Tm", 0.0443, 0.4371, 0.679], ["Sc", 0.1417, 0.6711, 0.9365], ["O", 0.9006, 0.0978, 0.7934], ["O", 0.0254, 0.1049, 0.8383], ["N", 0.6194, 0.1227, 0.6979], ["O", 0.111, 0.3946, 0.8552], ["Sc", 0.9999, 0.7061, 0.8238], ["O", 0.1483, 0.5146, 0.9114], ["O", 0.4583, 0.6002, 0.8109], ["N", 0.8063, 0.567, 0.8399], ["Sc", 0.4866, 0.1444, 0.6673], ["O", 0.6417, 0.3059, 0.6407], ["O", 0.166, 0.9155, 0.816], ["Tm", 0.6815, 0.0197, 0.6649]]}, "definitions": "The barrier for holes is the channel's valence edge less the insulator's, and that for electrons is the insulator's conduction edge less the channel's. By our own rule, the glass's valence edge passes over one filled level for every 20 anions, which in oxides usually puts it 0.2 to 0.7 eV under the highest, and with nitrogen can put it further. Its conduction edge passes over up to as many empty levels that are spread over fewer than ten atoms.", "run_times": ["r²SCAN and HSE06 on the channel's crystal in our DFT code (4 atoms): 11 s on 16 vCPUs (Intel Xeon).", "melt, quench and vibrations of the glass with PET-MAD, 6 runs (106 atoms): 1,548 to 1,839 s each on 4 vCPUs (AMD EPYC).", "r²SCAN relaxation of the glass in our DFT code, 6 runs (106 atoms): 360 to 896 s each on 16 vCPUs (Intel Xeon).", "levels of the glass in our DFT code, once with HSE06 and twice with dielectric-dependent PBE0, 6 runs (106 atoms): 479 to 901 s each on 16 vCPUs (Intel Xeon).", "melt and quench of the insulator on the channel with PET-MAD, 10 runs (291 atoms): 1,025 to 1,827 s each on 16 vCPUs (AMD EPYC).", "r²SCAN relaxation of the stack in our DFT code, 10 runs (381 atoms): 615 to 1,310 s each on 16 vCPUs (Intel Xeon)."]}